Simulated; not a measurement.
{"formula": "NH4LiBeF4", "space_group": "Pna2_1", "property": "lattice thermal conductivity", "of": {"temperature_K": 300}, "method": {"name": "the phonons' Boltzmann equation with three-phonon, four-phonon and isotope scattering, and wave-like tunnelling between branches, on forces from r²SCAN", "program": "The DFT code, phono3py 4.13 and FourPhonon 1.3, with our own scripts for the force constants", "known_error": "In our tests near 300 K, some in PBEsol, crystals that were too anharmonic for this method or had imaginary modes came out at 0.3 to 4 times the measured value."}, "notes": ["The crystal is taken as perfectly ordered, and any mixing of its elements on one kind of site, as in a solid solution, would usually lower the conductivity, and greatly if their masses differ widely.", "An element's sites are numbered in the order in which the structure lists them.", "Wavevectors q are in the reciprocal axes of the conventional cell.", "The remaining notes are on the crystal's structure and ground state.", "The gap in r²SCAN is typically 20 to 30% too narrow, by our tests."], "caution": "Some of these results are doubtful; see the notes after them.", "structure": {"cell": {"a": 8.693, "b": 8.954, "c": 5.108}, "sites": [["Li", "4a", 0.1906, 0.0856, 0], ["Be", "4a", 0.201, 0.9148, 0.5002], ["N", "4a", 0.0029, 0.7338, 0.0108], ["H", "4a", 0.002, 0.2321, 0.3202], ["H", "4a", 0.0103, 0.8254, 0.1298], ["H", "4a", 0.0953, 0.3245, 0.559], ["H", "4a", 0.0988, 0.6681, 0.0414], ["F", "4a", 0.0218, 0.909, 0.4978], ["F", "4a", 0.2395, 0.2698, 0.1224], ["F", "4a", 0.2421, 0.4322, 0.7123], ["F", "4a", 0.2454, 0.5529, 0.1609]], "relaxed_in": "r²SCAN", "starting_structure": "a calculated one from the Materials Cloud three-dimensional crystals database, as copied in the data set Massive Atomic Diversity"}, "values": {"conductivity_W_per_m_K": null}, "ground_state": {"method": "r²SCAN", "program": "dft", "energy_above_hull_meV_per_atom": 0, "magnetic_order": "none"}, "notes_on_the_results": {"notes": ["The conductivity isn't settled, since at 300 K the calculated widths of its phonons are on average 83.6% of their frequencies, counting none as over 100%, and we trust this perturbation theory only up to 8%. Without four-phonon scattering, whose calculated rates are unsure once they are so high, the mean width would be 17.3%. The fitted force constants give no imaginary phonon.", "The solution itself came to 2.25 W/(m K), as a mean over directions. That and the figures below may be far off, and count as no values. In our tests, crystals that were too anharmonic mostly came out at 0.4 to 0.9 times their measured conductivities, but CuI at 4 times. The force constants were fitted to the forces in 70 randomly displaced supercells, with Born charges found by perturbation theory with r²SCAN.", "By direction, the solution came to 1.77 W/(m K) along a, 2.22 along b and 2.77 along c.", "The heat capacity is 2.59 MJ/(m³ K). In displacements as large as classical thermal motion's, the cubic forces are 18% of the harmonic ones. The strongest bonds set that figure, which says little of a loosely held atom. Over all the modes, most of which carry little heat, the phonons' widths are on average 83.6% of their frequencies, and would be 17.3% without four-phonon scattering. Four-phonon collisions make 67% of the scattering of those that carry the heat.", "Half of the heat is carried by phonons below 82 cm⁻¹, and nine tenths below 859, in a spectrum that reaches 3461 and whose widest gap runs from 1746 to 3229. Half is carried by free paths of over 0.23 nm, in modes that hold 1.3% of the heat capacity. Half is carried by phonons that are faster than 1.7 km/s, and half by those that live longer than 0.15 ps. These medians follow whichever modes still carry the heat, so more scattering can raise them.", "By frequency, in steps of 100 cm⁻¹ from zero, the shares of the heat are 54, 5, 1, 1, 7, 5, 5, 2 and 20%. By branch, counted from the lowest at each wavevector, the first 6 carry 8, 24, 4, 7, 3 and 1%, and the other 126 together 53%.", "These are the 8 modes with the largest shares of the heat on this mesh of 63 wavevectors, each with its number of equivalent wavevectors, its frequency, speed and lifetime, and their joint share: branch 2 at q = (0, 0, 1/7), ×2, 26 cm⁻¹, 2.8 km/s, 1.3 ps, 17.1%; branch 4 at q = (0, 0, 1/7), ×2, 50 cm⁻¹, 4.9 km/s, 0.15 ps, 5.8%; branch 1 at q = (0, 1/3, 0), ×2, 36 cm⁻¹, 2.6 km/s, 0.18 ps, 3.2%; branch 2 at q = (1/3, 0, 0), ×2, 40 cm⁻¹, 2.3 km/s, 0.19 ps, 2.7%; branch 1 at q = (0, 0, 1/7), ×2, 26 cm⁻¹, 2.7 km/s, 0.21 ps, 2.5%; branch 2 at q = (0, 1/3, 0), ×2, 41 cm⁻¹, 3.0 km/s, 0.09 ps, 2.1%; branch 3 at q = (0, 0, 2/7), ×2, 50 cm⁻¹, 2.2 km/s, 0.25 ps, 1.9%; branch 7 at q = (0, 1/3, 0), ×2, 70 cm⁻¹, 3.0 km/s, 0.08 ps, 1.8%. The modes nearest Γ also stand for the longer waves that the mesh misses, so their shares, and those of the lowest frequencies, depend on the mesh. The four-phonon rates are sampled at random, so the lifetime and share of a mode that is scattered mostly that way can be far off.", "It would be 8% higher without four-phonon scattering, the same with one isotope of each element, and the same by relaxation times. Tunnelling between modes gives 99% of it, or 2.2 W/(m K), which is left out of the shares of the heat above. In grains of 100 nm, whose walls scatter every phonon, it is 2.25 W/(m K), or 100% as much. That includes 2.2 W/(m K) of tunnelling, which was calculated again with the walls' scattering added to the modes' widths. Of the heat in those grains, tunnelling aside, half is carried below 83 cm⁻¹ and nine tenths below 859, and the lowest three branches carry 35%. With tunnelling, the conductivity within such a grain is 1.77 W/(m K) along a, 2.22 along b and 2.77 along c. Tunnelling isn't calculated again for the mean values without four-phonon scattering and with one isotope of each element, but is held at 2.2 W/(m K).", "By the fitted force constants, the lowest optical mode at Γ is 47 cm⁻¹, with 92% of its kinetic energy on F (46% on F1 and 34% on F2); and the lowest mode of the waves that double the cell, at q = (0, 1/2, 1/2), is 40 cm⁻¹, with 86% of its kinetic energy on F (48% on F1 and 23% on F2). Under 40 cm⁻¹ the fit can be off by tens of cm⁻¹, and can hide a weak instability. A mode can be low because its atoms are heavy, so these shares needn't show which atom is held most loosely.", "At 300 K its phonons are strongly damped. Heat then also shifts their frequencies, which is left out, and can change the value by a third or more. The widths and the four-phonon share may be too high, and the conductivity too low, since the crystal has stiff bonds, with phonons up to 3461 cm⁻¹, and where such bonds swing, as in a molecular ion, this method can overstate four-phonon scattering. Hydrogen's zero-point motion is large, and its effect on the force constants is left out. In our test, r²SCAN gave LiH 1.5 times its measured conductivity, and NaH 3 times a pressed pellet's.", "In its harmonic spectrum, by frozen waves, a mode at Γ or on the zone's boundary is too soft, beside the calculation's noise, to be sure of its frequency or that it's real."]}, "run_times": {"this_property": ["Drawing of randomly displaced supercells: 10 s on 4 vCPUs (AMD EPYC).", "r²SCAN single point, 74 runs: from 7 s (132 atoms, 4 k-points) to 27 s (220 atoms, 6 k-points) on 16 vCPUs, summing to 17 min.", "r²SCAN DFPT permittivity and Born charges with their ground state (44 atoms, 24 k-points, further k-points of its own for the field's response): 16 s on 16 vCPUs (AMD EPYC).", "phono3py and FourPhonon, phonon Boltzmann transport with three-phonon scattering and randomly sampled four-phonon processes, after a fit of force constants to given forces (44 atoms, 63 three-phonon q-points): 14 min on 16 vCPUs (AMD EPYC).", "Together these used 8.5 vCPU-hours."]}}